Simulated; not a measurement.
{"formula": "PrRh3B", "space_group": "Pm-3m", "property": "Bader charges", "method": {"name": "r²SCAN, with Bader's analysis of the density", "program": "our DFT code", "known_error": "In our tests on ten compounds of lanthanides with 4f in the core, our DFT code's charge on the lanthanide was 0.03 to 0.08 e higher than VASP's, and no other element's differed by more."}, "notes": ["A Bader charge is not an oxidation state: in a salt it's usually smaller, and in an alloy it also counts how the atoms share the space.", "Our own script averages the atoms' charges, and gives any maximum of the density on a bond between two like atoms of a non-metal or metalloid to those atoms.", "Electrons between the atoms, as in an electride, count as an atom's unless the density has a maximum there.", "The remaining notes are on the crystal's structure and ground state.", "Pr is calculated as trivalent, with its 4f electrons held in the core, so their moment and levels are left out. Its PAW file is pslibrary's, regenerated with an added f projector that was set by agreement with VASP."], "caution": "The crystal's structure or ground state is in some doubt; see the notes after the results.", "structure": {"cell": {"a": 4.246}, "sites": [["Pr", "1a", 0, 0, 0], ["Rh", "3c", 0, 0.5, 0.5], ["B", "1b", 0.5, 0.5, 0.5]], "relaxed_in": "r²SCAN", "starting_structure": "a measured one from the Crystallography Open Database"}, "values": {"mean_charges_e": {"Pr": 1.58, "Rh": -0.49, "B": -0.12}, "mean_basin_volumes_Å3": {"Pr": 17.1, "Rh": 17.5, "B": 7.0}}, "ground_state": {"method": "r²SCAN", "program": "our DFT code", "energy_above_hull_meV_per_atom": 0, "magnetic_order_without_4f_moments": "ferromagnetic", "kind_of_order_is_decided_in_this_method": false}, "notes_on_the_results": {"notes": ["The remaining notes are on the crystal's structure and ground state.", "The magnetic order is undecided, since the lowest states are too close to rank with confidence. DFT often gives a metal weak moments, outside its 4f shells, that the real one lacks, so this one's may not be real."]}, "run_times": {"this_property": ["Our DFT code, r²SCAN single point with Bader charges (5 atoms, 1,024 k-points, spin-polarised): 35 s on 4 vCPUs (AMD EPYC)."]}}